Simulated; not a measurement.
{"formula": "CuRhF5", "space_group": "C2/c", "property": "relaxed structure and formation energy", "method": {"name": "r²SCAN+rVV10", "program": "dft", "known_error": "On layered crystals in our tests, it missed measured formation enthalpies by 0.08 eV per atom and volumes by 1.9% on average; but in 131 F-rich crystals, r²SCAN+rVV10, mostly without a U, made every volume smaller than the measured one, by 6% on average. Its competing phases and elements may have used any of our builds. Put on one zero, their energies agreed within 0.13 meV per atom in nine of ten, but about one magnetic run in fifty ended in another state."}, "notes": ["A learned potential took the relaxation's first steps, and DFT finished it. No distortion of lower symmetry was looked for, except any that an order of spins or orbitals brings, so the crystal may be unstable against one.", "The hull is built from a list of measured and predicted phases of these elements, in the same method. Most of those were relaxed by a learned potential and then loosely by DFT, which in a few left the potential's cell as it was.", "In our tests the cohesive energies of 22 transition metals missed by 0.4 eV per atom on average, and a compound carries its elements' errors in proportion.", "A label such as F1 counts that element's sites, in the structure's order.", "The formation energy is relative to fcc Cu, fcc Rh and F₂ molecules.", "Our list of phases has no other structure of this formula, so none was compared.", "Its gap is called direct or indirect in the zone of the magnetic cell, which is twice as large as the crystal's primitive cell and folds its bands.", "Without a U, the gap in r²SCAN+rVV10 of a compound with moments on an open d shell can be several times too narrow.", "r²SCAN+rVV10 can choose the wrong magnetic order, or give one to a crystal that really has none."], "caution": "Some of these results are doubtful; see the notes after them.", "structure": {"cell": {"a": 5.662, "b": 8.948, "c": 7.121, "beta": 105.27}, "sites": [["Cu", "4e", 0, 0.4633, 0.25], ["Rh", "4a", 0, 0, 0], ["F", "4e", 0, 0.0952, 0.25], ["F", "8f", 0.1728, 0.4035, 0.952], ["F", "8f", 0.2204, 0.1583, 0.6419]], "relaxed_in": "r²SCAN+rVV10", "before_relaxation": {"source": "a calculated one from the Alexandria database", "space_group": "C2/c", "cell": {"a": 5.966, "b": 9.735, "c": 7.347, "beta": 108.03}, "sites": [["Cu", "4e", 0, 0.4673, 0.25], ["Rh", "4a", 0, 0, 0], ["F", "4e", 0, 0.083, 0.25], ["F", "8f", 0.1849, 0.4075, 0.9488], ["F", "8f", 0.2259, 0.1478, 0.6342]]}}, "values": {"formation_energy_eV_per_atom": -1.707, "energy_above_hull_meV_per_atom": 135, "cohesive_energy_eV_per_atom": 3.76, "band_gap_eV": 0.72, "gap_is_direct": true, "least_direct_gap_eV": 0.72, "density_g_per_cm3": 4.99, "volume_Å3_per_atom": 12.43, "magnetic_order": "antiferromagnetic", "kind_of_order_is_decided_in_this_method": false, "net_moment_μB_per_formula_unit": 0.0, "dimensions_of_bonding": 2, "is_polar": false, "nearest_neighbours_Å": {"Cu–F": 1.91, "Rh–F": 1.97}, "neighbours": {"Cu": "6 F (2 at 1.91, 2 at 1.92 and 2 at 2.62 Å) [2 more F at 3.07 Å]", "Rh": "6 F (2 at 1.97, 2 at 1.98 and 2 at 1.99 Å) [RhF₆ octahedron, angles 78 to 102°]", "F1": "2 Rh at 1.97 Å (129° apart)", "F2": "2 Cu at 1.92 and 2.62 Å and 1 Rh at 1.99 Å", "F3": "1 Cu at 1.91 Å and 1 Rh at 1.98 Å (Cu–F–Rh 98°)"}, "shortest_distances_of_other_pairs_Å": {"Cu–Rh": 2.94, "Rh–Rh": 3.56, "Cu–Cu": 3.62}, "lowest_mixture_of_other_formulas": [{"formula": "RhF3", "space_group": "R-3c", "share_of_atoms": 0.571, "formation_energy_eV_per_atom": -1.832, "structure_is_from": "the Materials Project"}, {"formula": "CuF2", "space_group": "P2_1/c", "share_of_atoms": 0.429, "formation_energy_eV_per_atom": -1.855, "structure_is_from": "the Materials Project"}], "energy_above_that_mixture_meV_per_atom": 135}, "notes_on_the_results": {"notes": ["Through its 6 F, Cu shares edges with 2 Cu and 2 Rh, and corners with 2 Rh. Through its 6 F, Rh shares edges with 2 Cu, and corners with 2 Cu and 2 Rh (Rh–F–Rh 129°).", "The strongest bonds, judged by their lengths, form layers, and the shortest contact between those is F–F at 2.69 Å.", "The magnetic order is undecided, since the lowest states are too close to rank with confidence.", "The gap depends on the order: in r²SCAN+rVV10 and on the same k-points, another state, with a net moment of 1.0 μB per formula unit, has a gap that is 0.05 eV narrower."]}, "run_times": {"relaxation_and_ground_state": ["The learned potential PET-MAD, first guess at the structure, which DFT may not use (14 atoms): 13 s on 4 vCPUs (AMD EPYC).", "r²SCAN+rVV10 single point, 2 runs (14 atoms): 8 s (100 k-points, light settings) and 18 s (60 k-points, spin-polarised) on 4 vCPUs (AMD EPYC).", "r²SCAN+rVV10 single point, 20 runs (spin-polarised): from 7 s (14 atoms, 100 k-points, light settings) to 26 s (28 atoms, 90 k-points, light settings) on 16 vCPUs (AMD EPYC), summing to 4.9 min.", "r²SCAN+rVV10 relaxation, 6 runs (spin-polarised): from 15 s (14 atoms, 240 k-points, 2 steps) to 61 s (28 atoms, 120 k-points, 3 steps) on 16 vCPUs (AMD EPYC), summing to 2.9 min.", "r²SCAN+rVV10 single point with band energies, 2 runs (28 atoms, 120 k-points, spin-polarised): 72 s (bands at 86 k-points) and 99 s (bands at 226 k-points) on 16 vCPUs (AMD EPYC).", "Together these used 2.9 vCPU-hours."]}}